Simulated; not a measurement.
{"formula": "GeP", "space_group": "R3m", "property": "plasma frequency and Fermi velocity", "method": {"name": "r²SCAN+rVV10", "program": "The DFT code and BoltzTraP2 26.3.1", "known_error": "In our tests on 28 metals, its plasma frequencies missed the measured ones by 13% in the median and were mostly too high, most of all in the magnets Fe and FeSn, at 1.7 and 2.6 times the measured."}, "caution": "Some of these results are doubtful; see the notes after them.", "values": {"plasma_frequency_eV": null, "rms_fermi_velocity_1e5_m_per_s": null, "resistivity_times_mean_free_path_1e-16_ohm_m2": null}, "structure": {"cell": {"a": 3.618, "c": 23.206}, "sites": [["Ge", "3a", 0, 0, 0], ["Ge", "3a", 0, 0, 0.1061], ["P", "3a", 0, 0, 0.2881], ["P", "3a", 0, 0, 0.4847]], "relaxed_in": "r²SCAN+rVV10", "starting_structure": "a calculated one from the Alexandria database"}, "ground_state": {"method": "r²SCAN+rVV10", "program": "dft", "energy_above_hull_meV_per_atom": 8, "magnetic_order": "none"}, "notes_on_the_results": {"notes": ["BoltzTraP2 interpolated the bands from 598 irreducible k-points. The sums over the Fermi surface are at 300 K, without spin–orbit coupling. The plasma frequency is Drude's, unscreened. All electrons are taken to have one mean free path λ, which isn't calculated. Correlations that make electrons heavier are left out. The figures below failed a check, so they are only a guide, and aren't given as values.", "The plasma frequency is 0.20 eV in the ab plane and 0.32 along c, with a root mean square of 0.24. The root-mean-square velocity is 2.42 × 10⁵ m/s. On their own k-mesh, these sums have 0.009 states per eV and atom at the Fermi level.", "The resistivity times λ is 3000 × 10⁻¹⁶ Ω m² in the ab plane and 1400 along c, with a harmonic mean of 2200. A product of over 999 isn't given as a value, since it is only rough, and the k-mesh's noise can make it far too low.", "With under 0.02 states per eV and atom at the Fermi level the sums are unsure, since the k-meshes may miss or misjudge such small pockets of carriers. The valence and conduction bands overlap by next to nothing, if at all, so the number of carriers depends strongly on the temperature.", "A plasma frequency under 0.2 eV may be mostly the k-mesh's noise.", "The remaining notes are on the crystal's structure and ground state.", "The crystal lies 8 meV per atom above another structure of this formula, a measured one (COD 1562070) in space group C2/m.", "The ground state's bands, in r²SCAN+rVV10, touch or overlap only slightly, and that functional can close a real gap."]}, "run_times": {"this_property": ["r²SCAN+rVV10 single point with band energies, 4 runs (4 atoms, 338 k-points): from 10 s (bands at 111 k-points) to 18 s (bands at 320 k-points) on 4 vCPUs (AMD EPYC), summing to 61 s.", "r²SCAN+rVV10 single point with band energies (4 atoms, 338 k-points, bands at 598 k-points): 11 s on 16 vCPUs (AMD EPYC).", "BoltzTraP2, band interpolation and Boltzmann transport, 3 runs (4 atoms, 2 bands): from 3 s (111 irreducible k-points) to 5 s (598 irreducible k-points) on 4 vCPUs (AMD EPYC), summing to 11 s.", "Together these used 7.7 vCPU-minutes."]}}